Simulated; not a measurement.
{"formula": "La3Ga5SnO14", "space_group": "P321", "property": "point defect", "of": {"defect": "Al on Sn's site"}, "method": {"name": "r²SCAN supercell at one k-point, searched from several starting structures in PBEsol, relaxed in VASP, given its energies by single points in our DFT code, corrected for its size, and set against HSE06's band edges", "program": "VASP 6.6.1 for the supercells' structures, with our DFT code for their energies, our DFT code for the band edges and the permittivity, and pydefect 0.10.1 for the correction", "known_error": "Twenty-four acceptors' levels were 0.26 eV from measured ones on average, and mostly too deep, and localised holes were up to 0.8 eV too deep; formation energies were 0.5 eV off for Schottky and Frenkel pairs, nearly all in halides, and a like calculation of neutral oxygen vacancies was 0.8 eV off. All those tests but the oxygen vacancies' had VASP's energies for the supercells, and not our DFT code's. The cells weren't relaxed again in our DFT code, which would usually change the energies only slightly. A capture's relaxation and emission peak are more sensitive to that."}, "notes": ["The remaining notes are on the crystal's structure and ground state.", "The gap in r²SCAN is typically 20 to 30% too narrow, by our tests."], "caution": "Some of these results are doubtful; see the notes after them.", "structure": {"cell": {"a": 8.281, "c": 5.167}, "sites": [["La", "3e", 0.4279, 0, 0], ["Ga", "2d", "1/3", "2/3", 0.4697], ["Ga", "3f", 0.7558, 0, 0.5], ["Sn", "1a", 0, 0, 0], ["O", "2d", "1/3", "2/3", 0.8191], ["O", "6g", 0.0828, 0.2266, 0.7585], ["O", "6g", 0.147, 0.6886, 0.3049]], "relaxed_in": "r²SCAN", "starting_structure": "a measured one from the Crystallography Open Database"}, "values": {"host_band_gap_eV": 5.18, "stable_charges": [2, 0, -1], "further_charges_may_be_stable": true, "transition_levels": [{"charges": "+2/0", "above_valence_band_eV": null, "below_conduction_band_eV": null}, {"charges": "0/-1", "above_valence_band_eV": 1.47, "below_conduction_band_eV": 3.71, "kind": "hole localised at the defect"}], "formation_energy_with_fermi_level_at_valence_band_top_eV": {"+2": null, "0": 1.79, "-1": 3.26}, "formation_energy_with_fermi_level_in_mid_gap_eV": 0.68, "growth_for_these_energies": {"favours_the_defect": "most", "chemical_potentials_from_elements_at_0_K_eV": {"Al": -6.82, "Sn": -3.73}, "in_equilibrium_with": ["O₂ gas at 1000 K and 1 bar", "solid Ga₂O₃ from the Materials Project", "solid La₃Ga₅O₁₂ from the Materials Project", "solid LaAlO₃ from the Materials Project"]}, "unpaired_electrons": {"+2": null, "0": 1, "-1": 0}, "capture_of_a_carrier": {"charge_before": 0, "captures": "electron", "zero_phonon_line_eV": 3.71, "relaxation_energy_eV": 1.29, "mean_phonon_energy_meV": 53, "huang_rhys_factor": 24.4, "classical_barrier_to_nonradiative_capture_eV": 1.13, "emission_peak_if_radiative_eV": 2.42, "emission_width_at_300_K_eV": 0.7}}, "ground_state": {"method": "r²SCAN", "program": "our DFT code", "energy_above_hull_meV_per_atom": 0, "magnetic_order": "none"}, "notes_on_the_results": {"notes": ["By its imaginary polar vibration the perfect crystal would distort at 0 K, and these numbers are for the undistorted form.", "Charges from +3 to −1 were calculated, in a supercell of 69 atoms whose images lie 9.8 Å apart. There, at one mean-value k-point, away from Γ, VASP relaxed 21 defect structures with PBEsol, and then, with r²SCAN, the best at each charge that the defect held. A relaxation stops, often at its first step in the second functional, once it is predicted to gain under 4 meV more in the first or 8 meV in the second, and that gain is counted. One that runs out of steps may have up to 50 meV left. The size correction (after Kumagai and Oba) uses a static permittivity taken as 19 to 112 by axis. In our DFT code's perturbation theory with r²SCAN a polar vibration is imaginary, at 20i cm⁻¹, so the crystal has no static permittivity of its own, and that vibration is taken as real and very soft.", "Aligned by the mean electrostatic potential, HSE06's valence-band top lies 0.77 eV below r²SCAN's, and its conduction-band bottom 0.30 eV above r²SCAN's, whose gap is 4.11 eV with the supercell's settings. These values leave out spin–orbit coupling, which hardly changes the ground state's gap. Unless it is said below, a deep level stays put while those edges move, so its depth changes by that edge's shift.", "The formation energies and levels are from single points in our DFT code with r²SCAN, at the same k-point, on the structures that VASP relaxed: the perfect cell's and the defect's at charges of +3, +2, +1, 0 and −1, and also as the trapped hole distorts it. The elements' energies are our DFT code's too, as the chemical potentials are. The structures, the spins, the orbitals that decide which states count and the relaxation that follows a capture are VASP's. So are r²SCAN's own gap and band edges above, and the energy by which the perfect crystal traps a carrier, which therefore compares only roughly with the energies here.", "The level (+2/0) isn't settled, since if the localised hole comes out too deep, it comes out too near the valence band. At the level (0/−1) the hole is localised on a single O (one with 1 Al, 1 Ga and 1 La neighbours). Its energy is taken from the orbital that it empties, in the distorted cell with that orbital filled, since r²SCAN would spread it out, and moves with the valence-band top from r²SCAN to HSE06.", "At a charge of −1, it has 6 O at 1.94 Å, where Sn had 6 O at 2.06 Å. At a charge of +2, with one unpaired electron and 83% of the atoms' spin on two O, it has 5 O at 1.81 to 1.93 Å, where Sn had 6 O at 2.06 Å (of which 1 O is now 2.70 Å away), and lies 0.3 Å off the site, and one O atom has moved 1.5 Å off its site, and two O have formed a bond of 1.35 Å. At a charge of 0 the defect has the localised hole. 74% of its orbital is on one O, with 10% on another O nearby. The first O's bond to Ga, of 1.83 Å, lengthens by 0.07 Å, its bond to Al, of 1.94 Å, lengthens by 0.05 Å, and its bond to La, of 2.36 Å, lengthens by 0.22 Å.", "At a charge of 0 the defect can capture an electron from the conduction-band bottom, which frees 3.71 eV. The atoms then move, by 3.4 amu^½ Å in mass-weighted distance, and give 1.29 eV to phonons, so the emission peaks at 2.42 eV. Of that relaxation, 0.42 eV is the correction for the cell's size, mostly for the ions' polarisation beyond it. The motion and its forces are only those within the cell. By the forces that set off that motion, the phonons' mean energy is 53 meV, and so the Huang–Rhys factor is 24. That makes the band 0.61 eV wide at half its height in the cold, and 0.70 eV at 300 K. The two states' parabolas cross 1.1 eV up, which is the classical barrier to capture without light. Any error in HSE06's gap passes into these energies. Stiff modes rule the phonons' mean energy, so the Huang–Rhys factor is a lower bound. In our tests in GaN, this method's emission peaks were 0.15 to 0.9 eV too low.", "This method gives each carrier all of its band edge's move from r²SCAN to HSE06, or none of it, though a carrier may really take a part. Carriers that several atoms near the defect share are given none, which may leave the calculated state too low at a charge of +2 and +1. So the energy at a charge of +1 turns on that, and isn't settled.", "By this method a hole also traps itself in the perfect crystal, by 0.78 eV, so no more than the rest of its depth binds it to the defect.", "O₂ is taken as no richer than at 1000 K and 1 bar, and all else is at 0 K. With the Fermi level near enough to the valence-band top, or less than 1.91 eV below the conduction-band bottom, its energy is below zero, so it would form until it had pushed the Fermi level back.", "Only the nearest neighbours are listed, so longer bonds may be left out. HSE06 often makes so wide a gap too narrow, by a few tenths of an eV or, in the widest, by over 2 eV, so levels may lie further from one edge or both than is given, and one just inside the true gap may be missed. The edges' error also passes into the formation energies of charged states, and of those with a shallow or localised carrier.", "With two or more holes, this defect may have a lower structure than the search found, since two O atoms can then bond, and not every pair was tried. So the values that this is likeliest to change aren't given, and the others are for the structures that were found."]}, "run_times": {"this_property": ["Our DFT code, r²SCAN single point (23 atoms, 36 k-points): 14 s on 4 vCPUs (AMD EPYC).", "Our DFT code, HSE06 single point with band energies (23 atoms, 36 k-points, bands at 1 k-point): 1.8 min on 16 vCPUs (AMD EPYC).", "Our DFT code, r²SCAN single point with band energies (23 atoms, 72 k-points, bands at 4 k-points): 20 s on 4 vCPUs (AMD EPYC).", "Our DFT code, r²SCAN DFPT Γ-point phonons, permittivity and Born charges with their ground state (23 atoms, 36 k-points, further k-points of its own for the field's response): 80 s on 16 vCPUs (AMD EPYC).", "pydefect, finite-size charge corrections, 32 runs: 2 to 5 s each on 4 vCPUs, summing to 99 s.", "Our DFT code, r²SCAN single point, 7 runs (69 atoms, 1 k-point): from 40 s (charged cell) to 98 s (spin-polarised) on 4 vCPUs (Intel Xeon), summing to 7.9 min.", "Our DFT code, r²SCAN single point with band energies (23 atoms, 72 k-points, bands at 13 k-points): 24 s on 4 vCPUs (Intel Xeon).", "Its runs, timed or not, include those on the perfect crystal, and any on an element, but not those behind its hull of competing phases."]}}